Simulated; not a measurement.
{"formula": "SrNi5Sb3", "space_group": "Cmcm", "property": "Bader charges", "method": {"name": "r²SCAN, with Bader's analysis of the density", "program": "our DFT code", "known_error": "In our tests on over 100 crystals, our DFT code's and VASP's mean charges of an element differed by 0.01 e in the median, and by about 0.3 e at most, in perchlorates, where our DFT code's match a calculation with all the electrons."}, "notes": ["Sites are numbered by element in the order of the structure's list, and are given only where an element's atoms differ by 0.05 e or more.", "A Bader charge is not an oxidation state: in a salt it's usually smaller, and in an alloy it also counts how the atoms share the space.", "Our own script averages the atoms' charges, and gives any maximum of the density on a bond between two like atoms of a non-metal or metalloid to those atoms.", "Electrons between the atoms, as in an electride, count as an atom's unless the density has a maximum there.", "The values leave out spin–orbit coupling."], "values": {"mean_charges_e": {"Sr": 1.41, "Ni": -0.19, "Sb": -0.16}, "charges_of_unlike_sites_e": {"Ni1": -0.06, "Ni2": -0.24, "Ni3": -0.2}, "mean_basin_volumes_Å3": {"Sr": 19.3, "Ni": 14.1, "Sb": 23.3}}, "structure": {"cell": {"a": 4.012, "b": 12.81, "c": 12.439}, "sites": [["Sr", "4c", 0, 0.1787, 0.25], ["Ni", "4a", 0, 0, 0], ["Ni", "8f", 0, 0.1832, 0.57], ["Ni", "8f", 0, 0.4589, 0.1441], ["Sb", "4c", 0, 0.9012, 0.25], ["Sb", "8f", 0, 0.3734, 0.54]], "relaxed_in": "r²SCAN", "starting_structure": "a calculated one from the Open Quantum Materials Database"}, "ground_state": {"method": "r²SCAN", "program": "our DFT code", "energy_above_hull_meV_per_atom": 7, "magnetic_order": "none"}, "run_times": {"this_property": ["Our DFT code, r²SCAN single point with Bader charges (18 atoms, 288 k-points): 44 s on 16 vCPUs (Intel Xeon)."]}}